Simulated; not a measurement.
{"formula": "Mn2Se3", "space_group": "C2/m", "property": "relaxed structure and formation energy", "method": {"name": "r²SCAN", "program": "dft", "known_error": "On magnetic metals in our tests, it missed measured formation enthalpies by 0.08 eV per atom and volumes by 2% on average. Its competing phases and elements may have used any of our builds. Put on one zero, their energies agreed within 0.13 meV per atom in nine of ten, but about one magnetic run in fifty ended in another state."}, "notes": ["A learned potential took the relaxation's first steps, and DFT finished it. No distortion of lower symmetry was looked for, except any that an order of spins or orbitals brings, so the crystal may be unstable against one.", "The hull is built from a list of measured and predicted phases of these elements, in the same method. Most of those were relaxed by a learned potential and then loosely by DFT, which in a few left the potential's cell as it was.", "In our tests the cohesive energies of 22 transition metals missed by 0.4 eV per atom on average, and a compound carries its elements' errors in proportion.", "The states at the Fermi level are averaged over about 0.1 eV.", "A label such as Mn1 counts that element's sites, in the structure's order.", "Without a U, r²SCAN can turn an insulating sulfide or selenide with moments into a metal, as r²SCAN did GaV₄S₈ in our tests, though most such metals had no gap in HSE06 either.", "r²SCAN can give a metal moments that are too large, or that the real one lacks, and can choose the wrong order.", "r²SCAN's large moments on Mn made several metals' volumes over 5% too large in our tests."], "structure": {"cell": {"a": 6.409, "b": 11.076, "c": 6.491, "beta": 110.16}, "sites": [["Mn", "2a", 0, 0, 0], ["Mn", "2d", 0, 0.5, 0.5], ["Mn", "4g", 0, 0.3404, 0], ["Se", "4i", 0.2589, 0, 0.7425], ["Se", "8j", 0.2502, 0.3384, 0.7721]], "relaxed_in": "r²SCAN", "before_relaxation": {"source": "a calculated one from the Alexandria database", "space_group": "C2/m", "cell": {"a": 6.384, "b": 11.026, "c": 6.489, "beta": 110.26}, "sites": [["Mn", "2a", 0, 0, 0], ["Mn", "2d", 0, 0.5, 0.5], ["Mn", "4g", 0, 0.3403, 0], ["Se", "4i", 0.2583, 0, 0.7427], ["Se", "8j", 0.2491, 0.3378, 0.7715]]}}, "values": {"formation_energy_eV_per_atom": -0.775, "energy_above_hull_meV_per_atom": 6, "cohesive_energy_eV_per_atom": 3.58, "band_gap_eV": 0.0, "states_at_fermi_level_per_eV_per_atom": 0.26, "unenhanced_sommerfeld_coefficient_mJ_per_K2_per_mol_of_atoms": 0.61, "density_g_per_cm3": 5.33, "volume_Å3_per_atom": 21.63, "magnetic_order": "ferromagnetic", "kind_of_order_is_decided_in_this_method": true, "net_moment_μB_per_formula_unit": 8.0, "dimensions_of_bonding": 3, "is_polar": false, "nearest_neighbours_Å": {"Mn–Se": 2.51}, "neighbours": {"Mn1": "6 Se (4 at 2.51 and 2 at 2.73 Å) [MnSe₆ octahedron]", "Mn2": "6 Se (2 at 2.56 and 4 at 2.63 Å) [MnSe₆ octahedron, angles 86 to 94°]", "Mn3": "6 Se (2 at 2.53, 2 at 2.55 and 2 at 2.65 Å) [MnSe₆ octahedron, angles 83 to 93°]", "Se1": "4 Mn (2 at 2.55, 1 at 2.56 and 1 at 2.73 Å)", "Se2": "4 Mn at 2.51 to 2.65 Å"}, "shortest_distances_of_other_pairs_Å": {"Mn–Mn": 3.53}, "lowest_mixture_of_other_formulas": [{"formula": "MnSe2", "space_group": "P-3m1", "share_of_atoms": 0.6, "formation_energy_eV_per_atom": -0.675, "structure_is_by_analogy": true}, {"formula": "MnSe", "space_group": "F-43m", "share_of_atoms": 0.4, "formation_energy_eV_per_atom": -0.94, "structure_is_from": "the Materials Project"}], "energy_above_that_mixture_meV_per_atom": 6}, "notes_on_the_results": {"notes": ["Through their 6 Se, Mn1 and Mn3 each share edges with 8 Mn, and corners with 2 Mn (Mn–Se–Mn 173 to 180°). Through its 6 Se, Mn2 shares edges with 6 Mn, and corners with 6 Mn (Mn–Se–Mn 173 to 180°).", "The formation energy is relative to antiferromagnetic δ-Mn (lower in r²SCAN than its usual form) and trigonal Se.", "The MnSe₂ in the mixture lies 46 meV per atom below a measured form, which is in space group Pa-3 (COD 1010097).", "The MnSe in the mixture lies 40 meV per atom below its usual form, which is in space group Fm-3m (COD 1541251).", "Another structure of this formula, one built by analogy with a form of Cr₂Se₃, in space group R-3, lies 20 meV per atom above the crystal.", "The relaxed crystal is itself among the listed phases, one from Alexandria.", "Its electrons could fill whole bands, but these overlap the next by at least 0.92 eV."]}, "run_times": {"relaxation_and_ground_state": ["The learned potential PET-OMat, first guess at the structure, which DFT may not use (10 atoms): 7 s on 4 vCPUs (AMD EPYC).", "r²SCAN single point, 13 runs (spin-polarised): from 12 s (10 atoms, 60 k-points) to 3.7 min (20 atoms, 108 k-points, light settings) on 4 vCPUs, summing to 14 min.", "r²SCAN single point, 8 runs (spin-polarised): from 8 s (10 atoms, 6×6×6 k-mesh, light settings) to 42 s (20 atoms, 240 k-points) on 16 vCPUs (AMD EPYC), summing to 2.2 min.", "r²SCAN single point, 3 runs (spin-polarised, light settings): from 3 s (20 atoms, 108 k-points) to 3 s (40 atoms, 54 k-points) on one H100 GPU, summing to 10 s.", "r²SCAN relaxation (10 atoms, 192 k-points, spin-polarised, 5 steps): 53 s on 4 vCPUs (Intel Xeon 6975P-C).", "r²SCAN relaxation, 2 runs (20 atoms, spin-polarised, 5 steps): 4 s (100 k-points) and 4 s (96 k-points) on one H100 GPU.", "r²SCAN single point with band energies, 2 runs (10 atoms, 448 k-points, spin-polarised): 3 s (bands at 10 k-points) and 4 s (bands at 302 k-points) on one H100 GPU.", "Together these used 96 vCPU-minutes and 26 s of an H100."]}}